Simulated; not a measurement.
{"formula": "RbK3In2Br6", "space_group": "C2/m", "property": "Bader charges", "method": {"name": "r²SCAN+rVV10, with Bader's analysis of the density", "program": "our DFT code", "known_error": "In our tests on over 100 crystals, our DFT code's and VASP's mean charges of an element differed by 0.01 e in the median, and by about 0.3 e at most, in perchlorates, where our DFT code's match a calculation with all the electrons."}, "notes": ["A Bader charge is not an oxidation state: in a salt it's usually smaller, and in an alloy it also counts how the atoms share the space.", "Our own script averages the atoms' charges, and gives any maximum of the density on a bond between two like atoms of a non-metal or metalloid to those atoms.", "The remaining notes are on the crystal's structure and ground state.", "The gap of a halide in r²SCAN+rVV10 is typically 25 to 35% too narrow, by our tests."], "structure": {"cell": {"a": 20.42, "b": 4.653, "c": 9.38, "beta": 104.08}, "sites": [["Rb", "2a", 0, 0, 0], ["K", "2c", 0, 0, 0.5], ["K", "4i", 0.3332, 0, 0.168], ["In", "4i", 0.3324, 0, 0.6655], ["Br", "4i", 0.1661, 0, 0.5857], ["Br", "4i", 0.1701, 0, 0.0816], ["Br", "4i", 0.4989, 0, 0.2594]], "relaxed_in": "r²SCAN+rVV10", "starting_structure": "a calculated one from the Alexandria database"}, "values": {"mean_charges_e": {"Rb": 0.83, "K": 0.84, "In": 0.72, "Br": -0.8}, "mean_basin_volumes_Å3": {"Rb": 28.6, "K": 21.9, "In": 32.9, "Br": 45.3}}, "ground_state": {"method": "r²SCAN+rVV10", "program": "our DFT code", "energy_above_hull_meV_per_atom": 37, "magnetic_order": "none"}, "run_times": {"this_property": ["Our DFT code, r²SCAN+rVV10 single point with Bader charges (12 atoms, 96 k-points): 21 s on 16 vCPUs (Intel Xeon)."]}}